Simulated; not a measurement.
{"formula": "BiP3O9", "space_group": "P2_1/c", "property": "spin–orbit splittings at the band edges", "method": {"name": "r²SCAN with spin–orbit coupling", "program": "dft", "known_error": "In our tests on 11 semiconductors with no atom heavier than tellurium, r²SCAN's split-off energies were typically 5% under the measured ones (in Carrier and Wei, arXiv:cond-mat/0403409), while its gaps are usually too narrow, and its spin splittings have had only one test against measurement (Sakano et al., arXiv:1205.3005)."}, "notes": ["The bands, and so the gap, were made self-consistent with spin–orbit coupling, with no atom moved.", "The crystal has an inversion, which with time reversal keeps every level twofold, so no band's spins are split.", "Coordinates of k are in the reciprocal axes of the conventional cell.", "The remaining notes are on the crystal's structure and ground state.", "With spin–orbit coupling a gap in r²SCAN is usually too narrow, so it needn't be nearer the real one than the gap without."], "caution": "The crystal's structure or ground state is in some doubt; see the notes after the results.", "structure": {"cell": {"a": 7.19, "b": 6.946, "c": 13.769, "beta": 93.43}, "sites": [["Bi", "4e", 0.242, 0.1366, 0.0677], ["P", "4e", 0.234, 0.6859, 0.3637], ["P", "4e", 0.2939, 0.1023, 0.3235], ["P", "4e", 0.2943, 0.6079, 0.1588], ["O", "4e", 0.0869, 0.6113, 0.4273], ["O", "4e", 0.189, 0.5946, 0.8428], ["O", "4e", 0.1978, 0.5866, 0.2602], ["O", "4e", 0.207, 0.0343, 0.5886], ["O", "4e", 0.2162, 0.1786, 0.228], ["O", "4e", 0.2838, 0.2312, 0.4083], ["O", "4e", 0.2981, 0.6863, 0.6307], ["O", "4e", 0.4299, 0.6596, 0.4032], ["O", "4e", 0.4991, 0.5302, 0.1898]], "relaxed_in": "r²SCAN", "starting_structure": "a measured one from the Crystallography Open Database"}, "values": {"r²SCAN_gap_without_the_coupling_eV": 5.34, "r²SCAN_gap_with_the_coupling_eV": 4.25, "valence_top_at": "zone-boundary point k = (0.5, 0, 0)", "conduction_bottom_at": "near k = (0.5, 0.33, 0)", "valence_spin_splitting_meV": 0, "valence_spin_splitting_coefficient_α_eV_Å": 0, "conduction_spin_splitting_meV": 0, "conduction_spin_splitting_coefficient_α_eV_Å": 0}, "ground_state": {"method": "r²SCAN", "program": "dft", "energy_above_hull_meV_per_atom": 0, "magnetic_order": "none"}, "notes_on_the_results": {"notes": ["Without the coupling, neither edge is a threefold level that lies clear of the other bands, so no split-off energy is given.", "The remaining notes are on the crystal's structure and ground state.", "The ground state's band edges weren't searched for again with spin–orbit coupling, so its gap with that may be too wide.", "Without spin–orbit coupling, a wide gap in r²SCAN of an oxide of Bi is typically within about 10% of the measured edge of absorption."]}, "run_times": {"this_property": ["r²SCAN+SOC single point with band energies (52 atoms, 18 k-points, with a search for the band edges over many further k-points): 49 s on 16 vCPUs (AMD EPYC)."]}}